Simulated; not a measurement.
{"title": "Selective deposition: HfI₄ [hafnium tetraiodide] on a layer of the inhibitor AcOH [acetic acid] on amorphous Si₃N₄ with 4.3 NH₂ and 4.3 NH per nm²", "layer": {"each_molecule_binds_by": "AcOH + NH₂* → C₂H₃O₂* + NH₃", "molecules_in_the_full_cell": 5, "molecules_per_nm2": 4.3, "note": "The layer is taken as given here, whether or not it would form and last at a process's temperature."}, "notation": "A star marks what is bound to the surface, and an inhibitor's group is written as its formula in square brackets.", "series": [{"series": "Selective deposition: HfI₄ [hafnium tetraiodide] on a layer of AcOH [acetic acid] on each surface", "what_changes": "the surface"}, {"series": "Selective deposition: each precursor on a layer of AcOH [acetic acid] on amorphous Si₃N₄ with 4.3 NH₂ and 4.3 NH per nm²", "what_changes": "the precursor"}, {"series": "Selective deposition: HfI₄ [hafnium tetraiodide] on a layer of each inhibitor on amorphous Si₃N₄ with 4.3 NH₂ and 4.3 NH per nm²", "what_changes": "the inhibitor"}], "method": {"slab": "The slab was cut from a glass that learned NEP potentials quenched from the melt, and that r²SCAN+rVV10 relaxed to zero stress. Its lower part is held, and the cut bonds there are capped with H. The learned PET-MAD-S 1.6 annealed both the glass and the slab's top, and r²SCAN+rVV10 then chose among several forms. Learned potentials proposed the layer's packing. For this record DFT relaxed all but the 39 held atoms of the slab's 125 (Si₃₁C₁₀H₃₃N₄₁O₁₀), in a periodic cell of 10.73 by 10.87 Å at 87° (1.16 nm²) that is 27.5 Å high. Those atoms and that height are the full layer's.", "dft": "Plane-wave PAW DFT, with a cutoff of 540 eV (around which the plane waves fade out), the Γ point alone, Gaussian smearing of 0.01 eV and a dipole correction. Each gas is one molecule in a box, at the same cutoff. Structures were converged on r²SCAN+rVV10's own forces, to 0.05 eV/Å, or at worst 0.1, unless a doubt says otherwise, by our optimiser, in which a learned potential only chooses the next point. Each energy is then a single point with a search for lower electronic states, magnetic ones included. The values in HSE06-D3(BJ), optB88-vdW, rev-vdW-DF2 and ωB97M-V are such single points on r²SCAN+rVV10's structures, and not those methods' own minima or saddles.", "search": "The structures were proposed by the potential PET-MAD (PET-MAD-S 1.6, learned from r²SCAN without spin), with D3(BJ) added. For binding, the whole precursor was dropped on the layer from up to 32 starts, and the lowest were briefly annealed with the layer. A reaction's own start counts as bound too, unless the potential's way in to it has a hump that would hinder it. A lower start behind such a hump is noted, or listed as a reaction if it binds by over 1.8 eV. Each search's energies count from the lowest, in DFT, of a few forms of the layer alone, among them any lower one that it had itself made. These reactions were searched, unless a note says otherwise: the sort that is fastest on the clean face and up to two others, at the roomiest places that the layer leaves, and the likeliest of a few sorts of attack on the inhibitor. For each, the precursor was lowered into the layer from up to 32 starts, held with its bonds half made, and annealed. The lowest structures were climbed to saddles, or scanned along those bonds. Where the top was low, the precursor was also drawn back out by stages, to look for a higher point on its way in. DFT then converged the best path's top and its products, but didn't follow the path between them. A saddle has a negative curvature in DFT along the reacting bonds, and may have soft unstable motions besides. Where none was reached, the top is a structure that springs held, without the springs' energy, which can lie above or below the true saddle. Where the way in has a top too, the values are for the one whose free energy at 500 K is estimated to be higher, and each rate takes whichever is higher by its own method and temperature. A second learned potential also annealed some of the best structures, and its structure is used where DFT found that clearly lower. A lower pose or path, or another reaction altogether, may exist.", "states": "All of these are r²SCAN+rVV10's, unless a key names another method. An atom's number is its place in the cell, and a bonded neighbour is any atom within about 1.3 times the sum of the covalent radii, which at a saddle can be a mere contact. Energies count from the surface before the step, with any arriving gas far away. A slab's gap and edges are those of the whole thin slab at its k-points, surface states and underside included, so they aren't the material's own. The dipole is the whole cell's, and is positive where its positive end is on top. The room above a site is the mean distance to the inhibitors' nearest heavy atom from points 1.5, 3 and 4.5 Å above it, each counted up to 6 Å. Positions are those of the precursor and the atoms that hold it, with the vacuum along +z.", "rates": "Rates are by transition-state theory, from each named method's energies on r²SCAN+rVV10's structures, with a value for each temperature. The spread is the range of the methods' logarithms. rev-vdW-DF2 and optB88-vdW are close kin, so their agreement shows little. Gases are ideal, with their translation, rigid rotation, symmetry number and spin. Calculated vibrations are r²SCAN+rVV10's harmonic ones, of the whole molecule and of the surface's light atoms that it engages. A small imaginary one counts as real, and any under 50 cm⁻¹ is raised to that. Vibrations from the clean face are r²SCAN+rVV10's harmonic ones for the same sort of state without the inhibitor, so they leave out any entropy that crowding takes. Estimated vibrations come from a rule of ours, which turns a gas's rigid motions into soft vibrations and is fitted to calculated ones, so their prefactors are only typical ones. On 919 calculated states, most of them outside that fit, it misses the free energy's thermal part by 12% on average (about 13-fold in a rate at 280 °C), and by far more with bulky ligands, so it's shifted to match a like calculated state where there is one. Every site is taken to cover 0.2 nm², to match the calculated one, to ignore its neighbours and to trap each molecule that strikes it while it's empty. Desorption follows from that by detailed balance. “At once” marks a constant over kT/h, about 10¹³ s⁻¹, where this theory fails and no spread is given. A reaction's rate is how fast an unreacted site is converted for good, if that were its only reaction. A product can fall back until its by-product leaves, or until a further step uses it up, which is assumed to take a second. Only the time that a site spends unreacted is counted, so a rate can exceed that step's. The rate includes the wait for a molecule, so it can't exceed the collisions, and methods that all reach that limit may still differ on the barrier. Tunnelling, other conformers and a weakly bound molecule's free gliding are left out, so the spread isn't the whole error. These are single steps on an ideal face, and not rates of growth."}, "known_errors": ["This method's transition states missed our check against measurements: r²SCAN+rVV10 put 18 of 19, mostly of small molecules on silicon and metals, lower against the gas than experiments do, and was off by 0.38 eV on average (76% of their mean size, or 3.7 decades in a rate at 250 °C), and rev-vdW-DF2 by 0.30 eV (59%). A second check judged r²SCAN+rVV10's mean errors by pass marks that we fixed beforehand. Its measurements are mostly of small molecules, and its desorptions mostly of weakly bound ones, near 200 K. The 55 free-energy barriers to desorption from metals were 22% off, mostly too high, which passes, but is no better than guessing one value for all (rev-vdW-DF2 was 30% off, mostly too low, and misses). Without Au and Ag r²SCAN+rVV10's error is 32%, which would miss. The 31 on bare oxides and graphite were 18% off, which passes (rev-vdW-DF2 was 29% off, and misses). The 20 prefactors of desorption were 1.5 decades off, mostly too high, which only just passes, but is no better than guessing one value for all. The 16 free-energy barriers to a first reaction on metals were 26% off, mostly too low, which misses (rev-vdW-DF2 was 26% off, mostly too low, and misses). The 14 free-energy barriers to a layer's decomposition on metals were 51% off, mostly too high, which misses, and is no better than guessing one value for all (rev-vdW-DF2 was 50% off, and misses). The worst was four times too high, in a perfect layer that left its fragments no free site, and 3 more layers gave no value. The 10 chances that a precursor reacts at a collision were 4.2 decades off, too high in 8, which misses, and is no better than guessing one value for all (rev-vdW-DF2 was 4.0 decades off, too high in 8, and misses). About half of those references are our estimates from the dose that saturates a face, whereas the calculation is for its best site. The 12 chances that H₂ or CH₄ reacts at a collision with a metal were 1.6 decades off, too high in 12, which passes (rev-vdW-DF2 was 1.0 decades off, too high in 10, and passes). The 43 full layers' densities were 27% off, which misses. On metals the outcome was right for 42 of 43 molecules that react on heating, and 18 of 27 that leave whole, which misses. Another 5 of its slowest cases hadn't ended. No rate was checked for a precursor of Mo, Ru or Hf, on a native oxide, or for any precursor on a layer.", "The layer is one packing in a small periodic cell, on an ideal slab, and a missing molecule repeats in every cell. A real layer has a range of gaps, and boundaries and dirt, and can spread aside to make room. A co-reactant can also change it, as by hydrolysing a silane's remaining ligands. So these numbers don't say whether a real film grows. No barrier in a layer has been checked against a measurement.", "Forty cases on layers were searched again, from another seed and with twice the effort. In r²SCAN+rVV10, 76 bound states moved by 0.06 eV on average (5% of the binding), and three were lower by 0.2 to 0.9 eV. 126 reactions' tops moved by 0.15 eV (13% of their mean distance from the gas's level): 12 were lower by 0.2 to 1.3 eV, and 14 higher by 0.2 to 1.0. So the fastest rate at 250 °C moved over a hundredfold on 17 of 75 faces. Both searches share their potentials and their rules for sites, and can miss the same path.", "Outside the rates, energies are electronic ones, extrapolated to no smearing, with no zero-point, thermal or entropy terms and no spin–orbit coupling. They hold for this slab and coverage, and the slab's size wasn't varied for this case.", "These are calculated steps on ideal slabs, and no forecast of whether or where a film grows, even where the methods agree. A rule that we built on such steps called 22 of 50 published cases of selective deposition rightly (44%), where always saying “no selectivity” gets 25.", "The Si₃N₄ slab isn't in its lowest form. The values here count from the slab as it was prepared, unless they say otherwise."], "doubts": ["This is one patch of 1.2 nm² of one glass, whose sites differ from each other and from other patches'. Its top has tetrahedra that share an edge, which may be unusually reactive."], "on_the_full_layer": {"the_layer_alone": {"room_above_the_roomiest_site_Å": 3.1, "gap_eV": {"r²SCAN+rVV10": 3.98, "HSE06-D3(BJ)": 4.91}, "band_edges_from_the_vacuum_eV": {"r²SCAN+rVV10": {"highest_filled": -5.24, "lowest_empty": -1.26}, "HSE06-D3(BJ)": {"highest_filled": -5.87, "lowest_empty": -0.96}}, "dipole_e_Å": 0.0}, "binding": {"value": {"quantity": "adsorption energy of the whole precursor, which is negative where it binds", "eV": {"r²SCAN+rVV10": -1.4, "HSE06-D3(BJ)": -1.61, "optB88-vdW": -1.33, "rev-vdW-DF2": -1.05, "ωB97M-V": -1.7}, "agreement": "The slab's 5 methods with dispersion agree on the sign, and span 0.65 eV, or 46% of r²SCAN+rVV10's value."}, "held_by": "bonding of its Hf to an inhibitor's O and hydrogen bonding of its I to the face's H", "shortest_distances_Å": {"its I to the face's H": 2.78, "its Hf to an inhibitor's O": 2.14}, "height_of_its_Hf_above_the_undisturbed_layer's_highest_heavy_atom_Å": 0.9, "bader_charge_of_the_bound_molecule_e": 0.0}, "reactions": [{"sort": "exchange of its I with the face's N–H", "equation": "N–H* + HfI₄ → N–HfI₃* + HI"}, {"sort": "an attack at the O that anchors the inhibitor, with a ligand going to the face's Si", "equation": "[C₂H₃O₂]* + HfI₄ → I* + [C₂H₃O₂]HfI₃"}], "not_searched": ["The clean face's reaction HfI₄ → HfI₃* + I* wasn't searched here."], "rates": {"celsius": [150, 250, 350], "gas_pressure_Pa": 10, "log10_collisions_with_a_site_per_second": [4.0, 3.9, 3.9], "the_whole_molecule": {"vibrations": "estimated", "entropy_of_adsorption_J_per_mol_K_at_250_C_and_1_bar": -220, "desorption": {"log10_prefactor_per_second_at_250_C": 19.2, "arrhenius_activation_energy_eV_at_250_C": {"r²SCAN+rVV10": 1.44, "rev-vdW-DF2": 1.08, "optB88-vdW": 1.36, "HSE06-D3(BJ)": 1.64, "ωB97M-V": 1.73}, "log10_rate_constant_per_second": {"r²SCAN+rVV10": [2.1, 5.4, 7.6], "rev-vdW-DF2": [6.3, 8.8, 10.5], "optB88-vdW": [3.0, 6.1, 8.2], "HSE06-D3(BJ)": [-0.3, 3.4, 5.9], "ωB97M-V": [-1.4, 2.6, 5.2], "spread": [7.7, 6.2, 5.3]}}, "log10_share_of_sites_taken_if_it_did_not_react": {"r²SCAN+rVV10": [0.0, -1.4, -3.7], "rev-vdW-DF2": [-2.4, -4.9, -6.6], "optB88-vdW": [0.0, -2.2, -4.3], "HSE06-D3(BJ)": [0.0, -0.1, -2.0], "ωB97M-V": [0.0, 0.0, -1.3], "spread": [2.4, 4.9, 5.3]}}, "reactions": [{"equation": "N–H* + HfI₄ → N–HfI₃* + HI"}, {"equation": "[C₂H₃O₂]* + HfI₄ → I* + [C₂H₃O₂]HfI₃, where the inhibitor's group is in square brackets", "vibrations": "estimated", "over_its_transition_state_from_the_bound_molecule": {"log10_prefactor_per_second_at_250_C": 13.1, "log10_rate_constant_per_second": {"r²SCAN+rVV10": [-21.9, -15.2, -10.7], "rev-vdW-DF2": [-18.8, -12.7, -8.5], "optB88-vdW": [-19.2, -13.0, -8.8], "HSE06-D3(BJ)": [-21.3, -14.8, -10.3], "ωB97M-V": [-22.2, -15.5, -10.9], "spread": [3.4, 2.8, 2.4]}}, "log10_rate_per_site_per_second_if_it_were_the_only_reaction": {"r²SCAN+rVV10": [-21.9, -16.7, -14.3], "rev-vdW-DF2": [-21.1, -17.5, -15.1], "optB88-vdW": [-19.2, -15.2, -13.1], "HSE06-D3(BJ)": [-21.3, -14.9, -12.3], "ωB97M-V": [-22.2, -15.5, -12.2], "spread": [3.0, 2.6, 2.9]}}]}}, "on_the_layer_with_one_molecule_missing": {"the_layer_alone": {"room_above_the_roomiest_site_Å": 3.6, "gap_eV": {"r²SCAN+rVV10": 4.02, "HSE06-D3(BJ)": 4.93}, "band_edges_from_the_vacuum_eV": {"r²SCAN+rVV10": {"highest_filled": -5.16, "lowest_empty": -1.15}, "HSE06-D3(BJ)": {"highest_filled": -5.79, "lowest_empty": -0.87}}, "dipole_e_Å": 0.08}, "binding": {"value": {"quantity": "adsorption energy of the whole precursor, which is negative where it binds", "eV": {"r²SCAN+rVV10": -1.84, "HSE06-D3(BJ)": -2.25, "optB88-vdW": -1.77, "rev-vdW-DF2": -1.44, "ωB97M-V": -2.25}, "agreement": "The slab's 5 methods with dispersion agree on the sign, and span 0.81 eV, or 44% of r²SCAN+rVV10's value."}, "held_by": "bonding of its Hf to an inhibitor's O, bonding of its Hf to the face's N and hydrogen bonding of its I to the face's H", "shortest_distances_Å": {"its I to the face's H": 2.5, "its Hf to the face's N": 2.35, "its Hf to an inhibitor's O": 2.1}, "height_of_its_Hf_above_the_undisturbed_layer's_highest_heavy_atom_Å": -0.5, "bader_charge_of_the_bound_molecule_e": 0.01}, "reactions": [{"sort": "exchange of its I with the face's N–H", "equation": "N–H* + HfI₄ → N–HfI₃* + HI", "outcome": "DFT converged a saddle, which in the learned potential leads from the whole precursor to the products. On the way in between the inhibitors, the potential found no hump that lay above both its own top of the reaction and a level 1.1 eV under the gas.", "values": [{"quantity": "energy of the saddle, from the layer and the gas apart", "eV": {"r²SCAN+rVV10": -0.14, "HSE06-D3(BJ)": -0.49, "optB88-vdW": -0.16, "rev-vdW-DF2": 0.16, "ωB97M-V": -0.43}, "agreement": "The slab's 5 methods with dispersion disagree on the sign, and span 0.65 eV, or 464% of r²SCAN+rVV10's value."}, {"quantity": "barrier, from the bound precursor to the saddle", "eV": {"r²SCAN+rVV10": 1.7, "HSE06-D3(BJ)": 1.75, "optB88-vdW": 1.61, "rev-vdW-DF2": 1.6, "ωB97M-V": 1.82}, "agreement": "The slab's 5 methods with dispersion span 0.22 eV, or 13% of r²SCAN+rVV10's value."}, {"quantity": "that top less the same reaction's on the clean face, each from its own reactants apart, in its own cell and at its own best site, which needn't be the same one", "eV": {"r²SCAN+rVV10": 1.2, "HSE06-D3(BJ)": 1.32, "optB88-vdW": 1.17, "rev-vdW-DF2": 1.27, "ωB97M-V": 1.1}, "agreement": "The slab's 5 methods with dispersion agree on the sign, and span 0.22 eV, or 18% of r²SCAN+rVV10's value."}, {"quantity": "reaction energy with its last product in the gas, from the layer and the gas apart", "eV": {"r²SCAN+rVV10": -0.59, "HSE06-D3(BJ)": -0.89, "optB88-vdW": -0.62, "rev-vdW-DF2": -0.37, "ωB97M-V": -0.91}, "agreement": "The slab's 5 methods with dispersion agree on the sign, and span 0.54 eV, or 92% of r²SCAN+rVV10's value."}], "states": [{"state": "the reaction's top", "energy_eV": -0.14, "lengths_Å": {"Hf122–N72": 2.08, "N72–H90": 1.7, "Hf122–I124": 3.77, "H90–I124": 1.72}, "height_of_its_Hf_above_the_undisturbed_layer's_highest_heavy_atom_Å": -1.0, "bonded_neighbours_Å": {"N72": "Si69 1.78, Si59 1.79, Hf122 2.08", "H90": "I124 1.72", "Hf122": "N72 2.08, O111 2.10, I125 2.74, I126 2.76, I123 2.78", "I124": "H90 1.72"}, "bader_charges_e": {"N72": -2.1, "H90": 0.1, "Hf122": 2.3, "I124": -0.17}, "gap_eV": {"r²SCAN+rVV10": 2.65, "HSE06-D3(BJ)": 3.62}, "dipole_e_Å": -0.54}, {"state": "the surface without what leaves", "energy_eV": -0.59, "lengths_Å": {"Hf122–N72": 1.97}, "height_of_its_Hf_above_the_undisturbed_layer's_highest_heavy_atom_Å": -1.0, "bonded_neighbours_Å": {"N72": "Si69 1.77, Si59 1.77, Hf122 1.97", "Hf122": "N72 1.97, O111 2.12, I125 2.74, I126 2.78, I123 2.83"}, "bader_charges_e": {"N72": -2.11, "Hf122": 2.3}, "gap_eV": {"r²SCAN+rVV10": 2.7, "HSE06-D3(BJ)": 3.67}, "dipole_e_Å": -0.44}], "positions_Å": {"the reaction's top": "Si59 -0.10 8.54 12.45; Si69 2.11 9.37 12.88; N72 0.84 8.75 13.96; H90 2.08 8.05 14.90; O111 0.25 11.17 15.25; Hf122 -0.11 9.16 15.77; I123 -2.73 10.01 16.22; I124 3.52 8.17 15.82; I125 0.86 9.67 18.28; I126 -0.83 6.54 16.20"}, "notes_on_the_results": {"doubts": ["In DFT its products didn't keep the equation's bonds while they lay together on the surface, so only their energy apart is given."]}}, {"sort": "an attack at the O that anchors the inhibitor, with a ligand going to the face's Si", "equation": "[C₂H₃O₂]* + HfI₄ → I* + [C₂H₃O₂]HfI₃", "outcome": "DFT converged a saddle, which in the learned potential leads from the whole precursor to the products. On the way in between the inhibitors, the potential found no hump that lay above both its own top of the reaction and a level 1.1 eV under the gas.", "values": [{"quantity": "energy of the saddle, from the layer and the gas apart", "eV": {"r²SCAN+rVV10": 0.74, "HSE06-D3(BJ)": 0.52, "optB88-vdW": 0.61, "rev-vdW-DF2": 0.85, "ωB97M-V": 0.48}, "agreement": "The slab's 5 methods with dispersion agree on the sign, and span 0.37 eV, or 50% of r²SCAN+rVV10's value."}, {"quantity": "barrier, from the bound precursor to the saddle", "eV": {"r²SCAN+rVV10": 2.58, "HSE06-D3(BJ)": 2.76, "optB88-vdW": 2.38, "rev-vdW-DF2": 2.3, "ωB97M-V": 2.73}, "agreement": "The slab's 5 methods with dispersion span 0.46 eV, or 18% of r²SCAN+rVV10's value."}, {"quantity": "reaction energy with all the products on the surface, from the layer and the gas apart", "eV": {"r²SCAN+rVV10": -0.79, "HSE06-D3(BJ)": -1.1, "optB88-vdW": -0.9, "rev-vdW-DF2": -0.69, "ωB97M-V": -0.96}, "agreement": "The slab's 5 methods with dispersion agree on the sign, and span 0.41 eV, or 52% of r²SCAN+rVV10's value."}, {"quantity": "reaction energy with its last product in the gas, from the layer and the gas apart", "eV": {"r²SCAN+rVV10": 0.12, "HSE06-D3(BJ)": 0.03, "optB88-vdW": 0.17, "rev-vdW-DF2": 0.09, "ωB97M-V": 0.11}, "agreement": "The slab's 5 methods with dispersion agree on the sign, and span 0.14 eV, or 117% of r²SCAN+rVV10's value."}], "states": [{"state": "the reaction's top", "energy_eV": 0.74, "lengths_Å": {"Hf122–O110": 2.4, "I123–Si71": 3.08, "Hf122–I123": 2.86, "O110–Si71": 2.25}, "height_of_its_Hf_above_the_undisturbed_layer's_highest_heavy_atom_Å": 0.5, "bonded_neighbours_Å": {"Si71": "N70 1.73, N66 1.75, N58 1.80, O110 2.25, I123 3.08", "O110": "C109 1.29, Si71 2.25, Hf122 2.40", "Hf122": "O111 2.13, O110 2.40, C109 2.61, I125 2.68, I124 2.75, I126 2.77, I123 2.86", "I123": "Hf122 2.86, Si71 3.08"}, "bader_charges_e": {"Si71": 2.95, "O110": -1.31, "Hf122": 2.23, "I123": -0.48}, "gap_eV": {"r²SCAN+rVV10": 2.54, "HSE06-D3(BJ)": 3.31}, "dipole_e_Å": -0.76}, {"state": "the products on the surface", "energy_eV": -0.79, "lengths_Å": {"Hf122–O110": 2.15, "I123–Si71": 2.51, "Hf122–I123": 3.57, "O110–Si71": 4.87}, "height_of_its_Hf_above_the_undisturbed_layer's_highest_heavy_atom_Å": 1.5, "bonded_neighbours_Å": {"Si71": "N66 1.73, N70 1.76, N58 1.79, I123 2.51", "O110": "C109 1.28, Hf122 2.15", "Hf122": "O111 2.14, O110 2.15, C109 2.52, I126 2.67, I125 2.73, I124 2.73, I123 3.57", "I123": "Si71 2.51, Hf122 3.57"}, "bader_charges_e": {"Si71": 2.96, "O110": -1.25, "Hf122": 2.26, "I123": -0.59}, "gap_eV": {"r²SCAN+rVV10": 2.88, "HSE06-D3(BJ)": 3.86}, "dipole_e_Å": -0.56}, {"state": "the surface without what leaves", "energy_eV": 0.12, "lengths_Å": {"I123–Si71": 2.49}, "bonded_neighbours_Å": {"Si71": "N66 1.74, N70 1.77, N58 1.79, I123 2.49", "I123": "Si71 2.49"}, "bader_charges_e": {"Si71": 2.96, "I123": -0.62}, "gap_eV": {"r²SCAN+rVV10": 3.94, "HSE06-D3(BJ)": 4.84}, "dipole_e_Å": -0.04}]}], "not_searched": ["The clean face's reaction HfI₄ → HfI₃* + I* wasn't searched here."], "rates": {"celsius": [150, 250, 350], "gas_pressure_Pa": 10, "log10_collisions_with_a_site_per_second": [4.0, 3.9, 3.9], "the_whole_molecule": {"vibrations": "estimated", "entropy_of_adsorption_J_per_mol_K_at_250_C_and_1_bar": -210, "desorption": {"log10_prefactor_per_second_at_250_C": 18.7, "arrhenius_activation_energy_eV_at_250_C": {"r²SCAN+rVV10": 1.87, "rev-vdW-DF2": 1.47, "optB88-vdW": 1.8, "HSE06-D3(BJ)": 2.28, "ωB97M-V": 2.28}, "log10_rate_constant_per_second": {"r²SCAN+rVV10": [-3.6, 0.6, 3.5], "rev-vdW-DF2": [1.1, 4.5, 6.7], "optB88-vdW": [-2.8, 1.3, 4.1], "HSE06-D3(BJ)": [-8.5, -3.3, 0.2], "ωB97M-V": [-8.5, -3.3, 0.2], "spread": [9.6, 7.8, 6.5]}}, "log10_share_of_sites_taken_if_it_did_not_react": {"r²SCAN+rVV10": [0.0, 0.0, -0.2], "rev-vdW-DF2": [0.0, -0.6, -2.8], "optB88-vdW": [0.0, 0.0, -0.4], "HSE06-D3(BJ)": [0.0, 0.0, 0.0], "ωB97M-V": [0.0, 0.0, 0.0], "spread": [0.0, 0.6, 2.8]}}, "reactions": [{"equation": "N–H* + HfI₄ → N–HfI₃* + HI", "vibrations": "calculated and from the clean face and estimated", "over_its_transition_state_from_the_bound_molecule": {"log10_prefactor_per_second_at_250_C": 13.1, "arrhenius_activation_energy_eV_at_250_C": {"r²SCAN+rVV10": 1.69, "rev-vdW-DF2": 1.6, "optB88-vdW": 1.61, "HSE06-D3(BJ)": 1.74, "ωB97M-V": 1.81}, "log10_rate_constant_per_second": {"r²SCAN+rVV10": [-7.0, -3.2, -0.5], "rev-vdW-DF2": [-5.9, -2.3, 0.2], "optB88-vdW": [-6.0, -2.3, 0.1], "HSE06-D3(BJ)": [-7.7, -3.7, -1.0], "ωB97M-V": [-8.5, -4.3, -1.5], "spread": [2.6, 2.0, 1.7]}}, "log10_chance_that_a_colliding_molecule_reacts_before_it_leaves": {"r²SCAN+rVV10": [-3.4, -3.8, -4.1], "rev-vdW-DF2": [-7.0, -6.7, -6.5], "optB88-vdW": [-3.2, -3.7, -4.0], "HSE06-D3(BJ)": [-0.1, -0.6, -1.3], "ωB97M-V": [-0.3, -1.1, -1.8], "spread": [6.9, 6.1, 5.2]}, "log10_rate_per_site_per_second_if_it_were_the_only_reaction": {"r²SCAN+rVV10": [-7.0, -3.2, -0.7], "rev-vdW-DF2": [-5.9, -2.9, -2.6], "optB88-vdW": [-6.0, -2.3, -0.3], "HSE06-D3(BJ)": [-7.7, -3.7, -1.0], "ωB97M-V": [-8.5, -4.3, -1.5], "spread": [2.6, 2.0, 2.3]}}, {"equation": "[C₂H₃O₂]* + HfI₄ → I* + [C₂H₃O₂]HfI₃, where the inhibitor's group is in square brackets", "vibrations": "estimated", "over_its_transition_state_from_the_bound_molecule": {"log10_prefactor_per_second_at_250_C": 13.1, "log10_rate_constant_per_second": {"r²SCAN+rVV10": [-18.2, -12.2, -8.1], "rev-vdW-DF2": [-14.8, -9.5, -5.8], "optB88-vdW": [-15.8, -10.3, -6.5], "HSE06-D3(BJ)": [-20.3, -14.0, -9.6], "ωB97M-V": [-20.0, -13.6, -9.3], "spread": [5.5, 4.5, 3.8]}}, "log10_rate_per_site_per_second_if_it_were_the_only_reaction": {"r²SCAN+rVV10": [-18.2, -12.2, -8.3], "rev-vdW-DF2": [-14.8, -10.1, -8.7], "optB88-vdW": [-15.8, -10.3, -6.9], "HSE06-D3(BJ)": [-20.3, -14.0, -9.6], "ωB97M-V": [-20.0, -13.6, -9.3], "spread": [5.5, 3.9, 2.7]}}]}}, "run_times": ["annealing of the layer with the learned potential PET-MAD and D3(BJ), 2 runs (121 to 125 atoms): 413 to 1,062 s each on 16 vCPUs (AMD EPYC).", "search for the precursor's poses on the layer with the learned potential PET-MAD and D3(BJ), 2 runs (126 to 130 atoms): 605 to 647 s each on 16 vCPUs (AMD EPYC, Intel Xeon).", "search for the precursor's reaction in the layer with the learned potential PET-MAD and D3(BJ), 4 runs (126 to 130 atoms): 2,019 to 3,338 s each on 16 vCPUs (AMD EPYC, Intel Xeon).", "r²SCAN+rVV10 relaxation of a molecule in the DFT code, with the learned potential PET-MAD choosing the steps, 3 runs (2 to 11 atoms): 14 to 140 s each on 8 vCPUs (AMD EPYC, Intel Xeon).", "r²SCAN+rVV10 single point of a molecule in the DFT code, with a search for lower electronic states, 3 runs (2 to 11 atoms): 31 to 260 s each on 8 vCPUs (AMD EPYC, Intel Xeon).", "r²SCAN+rVV10 relaxation, with the learned potential PET-MAD choosing the steps, 17 runs (115 to 130 atoms): 20 to 106 s each on 16 vCPUs (AMD EPYC, Intel Xeon).", "anneals by molecular dynamics, and relaxations with a learned potential, and not DFT, 6 runs (126 to 130 atoms): 55 to 219 s each on one shared H100.", "r²SCAN+rVV10 single point, with a search for lower electronic states, 16 runs (115 to 130 atoms): 43 to 348 s each on 16 vCPUs (AMD EPYC, Intel Xeon).", "r²SCAN+rVV10 search for a saddle in the DFT code, with the learned potential PET-MAD choosing the steps, 4 runs (126 to 130 atoms): 53 to 125 s each on 16 vCPUs (AMD EPYC).", "r²SCAN+rVV10 relaxation of a molecule in the DFT code, with the learned potential PET-MAD choosing the steps (11 atoms): 31 s on 16 vCPUs (AMD EPYC).", "r²SCAN+rVV10 single point of a molecule in the DFT code, with a search for lower electronic states (11 atoms): 61 s on 16 vCPUs (AMD EPYC).", "rev-vdW-DF2 single point, with a search for lower electronic states, 2 runs (121 to 125 atoms): 44 to 51 s each on 16 vCPUs (AMD EPYC).", "optB88-vdW single point, with a search for lower electronic states, 2 runs (121 to 125 atoms): 45 to 51 s each on 16 vCPUs (AMD EPYC).", "HSE06-D3(BJ) single point, with a search for lower electronic states, 2 runs (121 to 125 atoms): 18 to 20 s each on one H200.", "ωB97M-V single point, with a search for lower electronic states, 2 runs (121 to 125 atoms): 24 to 25 s each on one H200.", "rev-vdW-DF2 single point of a molecule in the DFT code, with a search for lower electronic states, 3 runs (2 to 11 atoms): 19 to 99 s each on 8 vCPUs (AMD EPYC, Intel Xeon).", "optB88-vdW single point of a molecule in the DFT code, with a search for lower electronic states, 3 runs (2 to 11 atoms): 20 to 98 s each on 8 vCPUs (AMD EPYC, Intel Xeon).", "HSE06-D3(BJ) single point of a molecule in the DFT code, with a search for lower electronic states (5 atoms): 12 s on one H200.", "ωB97M-V single point of a molecule in the DFT code, with a search for lower electronic states (5 atoms): 14 s on one H200.", "HSE06-D3(BJ) single point of a molecule in the DFT code, with a search for lower electronic states (2 atoms): 22 s on 8 vCPUs (AMD EPYC).", "ωB97M-V single point of a molecule in the DFT code, with a search for lower electronic states (2 atoms): 65 s on 8 vCPUs (AMD EPYC).", "rev-vdW-DF2 single point of a molecule in the DFT code, with a search for lower electronic states (11 atoms): 19 s on 16 vCPUs (AMD EPYC).", "optB88-vdW single point of a molecule in the DFT code, with a search for lower electronic states (11 atoms): 19 s on 16 vCPUs (AMD EPYC).", "HSE06-D3(BJ) single point of a molecule in the DFT code, with a search for lower electronic states, 2 runs (11 atoms): 46 s each on 16 vCPUs (AMD EPYC).", "ωB97M-V single point of a molecule in the DFT code, with a search for lower electronic states, 2 runs (11 atoms): 97 to 108 s each on 16 vCPUs (AMD EPYC).", "rev-vdW-DF2 single points on 7 structures in the DFT code, with a search for lower electronic states, 2 runs (126 to 130 atoms): 286 to 731 s each on 16 vCPUs (AMD EPYC).", "optB88-vdW single points on 7 structures in the DFT code, with a search for lower electronic states, 2 runs (126 to 130 atoms): 314 to 764 s each on 16 vCPUs (AMD EPYC, Intel Xeon).", "HSE06-D3(BJ) single points on 7 structures in the DFT code, with a search for lower electronic states, 2 runs (126 to 130 atoms): 1,793 to 2,791 s each on 16 vCPUs (Intel Xeon).", "ωB97M-V single points on 7 structures in the DFT code, with a search for lower electronic states, 2 runs (126 to 130 atoms): 5,020 to 8,664 s each on 16 vCPUs (AMD EPYC).", "r²SCAN+rVV10 force constants by finite differences in the DFT code, 4 runs (121 to 130 atoms): 129 to 773 s each on 16 vCPUs (AMD EPYC, Intel Xeon).", "r²SCAN+rVV10 force constants by finite differences in the DFT code (5 atoms): 134 s on 8 vCPUs (AMD EPYC)."]}